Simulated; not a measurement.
{"formula": "Y6WO12", "space_group": "R-3", "property": "point defect", "of": {"defect": "W on Y's site"}, "method": {"name": "r²SCAN supercell at one k-point, searched from several starting structures in PBEsol, relaxed in VASP, given its energies by single points in our DFT code, corrected for its size, and set against HSE06's band edges", "program": "VASP 6.6.1 for the supercells' structures, with our DFT code for their energies, our DFT code for the band edges and the permittivity, our DFT code for the search for higher spins, and pydefect 0.10.1 for the correction", "known_error": "This sort of defect wasn't checked systematically, but donors' levels deeper than 0.1 eV were 0.4 eV from measured ones on average, and anion vacancies' 0.6 eV; formation energies were 0.5 eV off for Schottky and Frenkel pairs, nearly all in halides, and a like calculation of neutral oxygen vacancies was 0.8 eV off. All those tests but the oxygen vacancies' had VASP's energies for the supercells, and not our DFT code's. For those energies the cells weren't relaxed again in our DFT code, which would usually change the energies only slightly. A capture's relaxation and emission peak are more sensitive to that."}, "notes": ["Charges from +3 to −1 were calculated, in a supercell of 76 atoms whose images lie 9.8 Å apart. There, at one mean-value k-point, away from Γ, VASP relaxed 20 defect structures with PBEsol, and then, with r²SCAN, the best at each charge that the defect held. A relaxation stops, often at its first step in the second functional, once it is predicted to gain under 4 meV more in the first or 8 meV in the second, and that gain is counted. One that runs out of steps may have up to 50 meV left. The size correction (after Kumagai and Oba) uses a static permittivity of 17 to 25 by axis.", "Where W has a partly filled d or f shell, its levels are less sure, since r²SCAN misplaces such a shell.", "The remaining notes are on the crystal's structure and ground state.", "In a wide-gap oxide of Ti, V, Nb, Ta, Mo or W, the gap in r²SCAN is typically 0 to 15% below the measured edge of absorption, by our tests."], "values": {"host_band_gap_eV": 4.53, "stable_charges": [3, 2, 1, 0], "transition_levels": [{"charges": "+3/+2", "above_valence_band_eV": 3.37, "below_conduction_band_eV": 1.16}, {"charges": "+2/+1", "above_valence_band_eV": 3.48, "below_conduction_band_eV": 1.05}, {"charges": "+1/0", "above_valence_band_eV": 3.92, "below_conduction_band_eV": 0.61}], "formation_energy_with_fermi_level_at_valence_band_top_eV": {"+3": -8.37, "+2": -5.0, "+1": -1.52, "0": 2.4, "-1": 7.36}, "formation_energy_with_fermi_level_in_mid_gap_eV": -1.57, "growth_for_these_energies": {"favours_the_defect": "most", "chemical_potentials_from_elements_at_0_K_eV": {"W": 0.0, "Y": -4.57}, "in_equilibrium_with": ["elemental W", "solid Y₂WO₆ from the Materials Project"]}, "opposite_growth": {"chemical_potentials_from_elements_at_0_K_eV": {"W": -7.54, "Y": -8.03}, "in_equilibrium_with": ["O₂ gas at 1000 K and 1 bar", "solid Y₂O₃ from the Materials Project"], "adds_to_formation_energy_eV": 4.08}, "unpaired_electrons": {"+3": 0, "+2": 1, "+1": 2, "0": 3}, "capture_of_a_carrier": {"charge_before": 2, "captures": "hole", "zero_phonon_line_eV": 3.37, "relaxation_energy_eV": 1.11, "mean_phonon_energy_meV": 65, "huang_rhys_factor": 17.1, "classical_barrier_to_nonradiative_capture_eV": 1.15, "emission_peak_if_radiative_eV": 2.26, "emission_width_at_300_K_eV": 0.69}}, "structure": {"cell": {"a": 9.762, "c": 9.324}, "sites": [["Y", "18f", 0.0419, 0.2545, 0.6439], ["W", "3a", 0, 0, 0], ["O", "18f", 0.0318, 0.2234, 0.4002], ["O", "18f", 0.0374, 0.1824, 0.8878]], "relaxed_in": "r²SCAN", "starting_structure": "a measured one from the Crystallography Open Database"}, "ground_state": {"method": "r²SCAN", "program": "our DFT code", "energy_above_hull_meV_per_atom": 0, "magnetic_order": "none"}, "notes_on_the_results": {"notes": ["Aligned by the mean electrostatic potential, HSE06's valence-band top lies 0.75 eV below r²SCAN's, and its conduction-band bottom 0.39 eV above r²SCAN's, whose gap is 3.39 eV with the supercell's settings. These values leave out spin–orbit coupling, which narrows the ground state's gap by 0.09 eV. Unless it is said below, a deep level stays put while those edges move, so its depth changes by that edge's shift.", "The formation energies and levels are from single points in our DFT code with r²SCAN, at the same k-point, on the structures that VASP relaxed: the perfect cell's and the defect's at charges of +3, +2, +1, 0 and −1. The elements' energies are our DFT code's too, as the chemical potentials are. The structures, the spins, the orbitals that decide which states count and the relaxation that follows a capture are VASP's. So are r²SCAN's own gap and band edges above, and the energy by which the perfect crystal traps a carrier, which therefore compares only roughly with the energies here.", "No negative state was found to be stable in the gap (though the crossing (0/−1) lies only 0.42 eV inside the conduction band).", "At a charge of +3, it has 6 O at 1.90 to 2.04 Å, where Y had 6 O at 2.18 to 2.42 Å. At a charge of +2, with one unpaired electron and 71% of the atoms' spin on one W, it has 6 O at 1.86 to 2.15 Å, where Y had 6 O at 2.18 to 2.42 Å. At a charge of +1, with two unpaired electrons and 71% of the atoms' spin on one W, it has 5 O at 1.90 to 2.04 Å, where Y had 6 O at 2.18 to 2.42 Å (of which 1 O is now 3.17 Å away), and lies 0.5 Å off the site. At a charge of 0, with three unpaired electrons and 85% of the atoms' spin on two W, it has 5 O at 1.95 to 2.10 Å, where Y had 6 O at 2.18 to 2.42 Å (of which 1 O is now 3.14 Å away), and lies 0.5 Å off the site.", "Where a closed shell's last filled and first empty orbitals lay close in energy and were at least partly localised, our DFT code relaxed it in r²SCAN both without spin and as a triplet. For the charge of −1, where they lay 0.33 eV apart, the triplet was then relaxed in VASP too, and there it lies 0.25 eV lower than the closed shell, and so takes its place. No state with opposed spins and no net moment was sought.", "At a charge of +2 the defect can capture a hole from the valence-band top, which frees 3.37 eV. The atoms then move, by 3.5 amu^½ Å in mass-weighted distance, and give 1.11 eV to phonons, so the emission peaks at 2.26 eV. Of that relaxation, 0.45 eV is the correction for the cell's size, mostly for the ions' polarisation beyond it. The motion and its forces are only those within the cell. By the forces that set off that motion, the phonons' mean energy is 65 meV, and so the Huang–Rhys factor is 17. That makes the band 0.63 eV wide at half its height in the cold, and 0.69 eV at 300 K. The two states' parabolas cross 1.1 eV up, which is the classical barrier to capture without light. Any error in HSE06's gap passes into these energies. Stiff modes rule the phonons' mean energy, so the Huang–Rhys factor is a lower bound. The hole is taken from its band's edge, though by this method it first traps itself in this crystal, by 0.74 eV, which would lower the zero-phonon line by as much. In our tests in GaN, this method's emission peaks were 0.15 to 0.9 eV too low.", "O₂ is taken as no richer than at 1000 K and 1 bar, and all else is at 0 K. With the Fermi level less than 2.79 eV above the valence-band top its energy is below zero, so it would form until it had pushed the Fermi level back.", "The charge +2 is stable by only 0.05 eV, which is within this method's error, so it may not be stable at all. Each charge's spin was chosen in PBEsol, unless a triplet was run as above, and at a k-point that splits degenerate levels, so a higher one may be the true one. Places off the site weren't searched at a charge of +3, and so small an ion may lie lower at one. Only the nearest neighbours are listed, so longer bonds may be left out. In such a compound of W, HSE06's gap may be too wide as well as too narrow, and the levels' depths err with it. The edges' error also passes into the formation energies of charged states, and of those with a shallow or localised carrier."]}, "run_times": {"this_property": ["Our DFT code, r²SCAN single point, 7 runs: from 8 s (19 atoms, 54 k-points) to 88 s (76 atoms, 1 k-point, spin-polarised, charged cell) on 4 vCPUs (Intel Xeon), summing to 5.0 min.", "Our DFT code, HSE06 single point with band energies (19 atoms, 3×3×3 k-mesh, bands at 4 k-points): 59 s on 16 vCPUs (AMD EPYC).", "Our DFT code, r²SCAN single point with band energies (19 atoms, 100 k-points, bands at 4 k-points): 12 s on 4 vCPUs (AMD EPYC).", "Our DFT code, r²SCAN DFPT Γ-point phonons, permittivity and Born charges with their ground state (19 atoms, 54 k-points, further k-points of its own for the field's response): 30 s on 16 vCPUs (AMD EPYC).", "pydefect, finite-size charge corrections, 24 runs: 2 to 3 s each on 4 vCPUs, summing to 57 s.", "Our DFT code, r²SCAN relaxation of a supercell's atoms, to compare its spins, 2 runs (76 atoms, 1 k-point): 40 s (2 steps) and 5.3 min (spin-polarised, 6 steps) on 4 vCPUs (Intel Xeon).", "Its runs, timed or not, include those on the perfect crystal, and any on an element, but not those behind its hull of competing phases."]}}